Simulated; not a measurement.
{"formula": "Ba3V2S8", "space_group": "R-3m", "property": "band gap under pressure", "method": {"name": "r²SCAN+rVV10, from cells of slightly less and more volume with the shape and atoms relaxed, at 0 K", "program": "dft", "known_error": "In our tests of r²SCAN on nine mostly stiff crystals without moments, the gap's dE/d ln V was on average 1.0 eV from the measured one and its dE/dP 7 meV per GPa, though a soft crystal's error per GPa can be many times that."}, "notes": ["The remaining notes are on the crystal's structure and ground state.", "The gap in r²SCAN+rVV10 is typically 20 to 30% too narrow, by our tests."], "caution": "Some of these results are doubtful; see the notes after them.", "structure": {"cell": {"a": 6.659, "c": 26.192}, "sites": [["Ba", "3a", 0, 0, 0], ["Ba", "6c", 0, 0, 0.2096], ["V", "6c", 0, 0, 0.4077], ["S", "6c", 0, 0, 0.3265], ["S", "18h", 0.1613, 0.8387, 0.1043]], "relaxed_in": "r²SCAN+rVV10", "starting_structure": "a calculated one from the Open Quantum Materials Database"}, "values": {"gap_slope_with_pressure_meV_per_GPa": -15.5, "gap_slope_with_log_volume_eV": 0.68, "least_direct_gap_slope_with_log_volume_eV": 0.52, "hydrostatic_bulk_modulus_GPa": 44.0}, "ground_state": {"method": "r²SCAN+rVV10", "program": "dft", "energy_above_hull_meV_per_atom": 0, "band_gap_eV": 1.47, "magnetic_order": "none"}, "notes_on_the_results": {"notes": ["With 2% less and more volume (steps of 0.02 in ln V), and the shape and atoms relaxed, the pressure changes by +0.92 and −0.84 GPa, which is a bulk modulus of 44.0 GPa. Each 1% of volume changes a by 0.38% and c by 0.23%.", "The r²SCAN+rVV10 gap changes by −14 meV when squeezed and by +14 meV when stretched, so dE/d ln V is 0.68 eV and dE/dP is −15.5 meV per GPa.", "The least direct gap changes by −14 meV when squeezed and by +7 meV when stretched, so its dE/d ln V is 0.52 eV and its dE/dP is −11.8 meV per GPa. The two sides differ, so that slope is rough.", "A slope of under 1 eV in the volume is within the method's error, so even its sign is unsure."]}, "run_times": {"this_property": ["r²SCAN+rVV10 relaxation in a fixed cell, 5 runs (13 atoms, 196 k-points): from 10 s (1 step) to 29 s (5 steps) on 16 vCPUs (AMD EPYC), summing to 91 s.", "r²SCAN+rVV10 single point with band energies, 3 runs (13 atoms, 36 k-points, bands at 28 k-points): 12 to 14 s each on 4 vCPUs (AMD EPYC), summing to 39 s.", "Together these used 27 vCPU-minutes."]}}